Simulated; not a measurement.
{"formula": "Mn2N", "space_group": "Cmcm", "property": "magnetic moments under pressure", "method": {"name": "r²SCAN, from cells of slightly less and more volume with the shape and atoms relaxed, at 0 K", "program": "dft", "known_error": "In our tests of r²SCAN on three strongly magnetic metals, the net moment's fall with pressure was within 12% of the measured one in two of them, but three times too small in YFe₂, and in 29 crystals whose d ln m/d ln V was 1 or more, another meta-GGA found no magnetic order in half, and typically differed by a factor of two in the rest."}, "notes": ["r²SCAN can give V, Cr or Mn moments that are too large, or that the real metal lacks, and may then make it far too soft. In one test, on ten metals in which a third or more of the atoms were of those elements and had at least 1 μB, three bulk moduli were 24 to 43% below the measured ones, and the rest within 18%.", "The remaining notes are on the crystal's structure and ground state.", "r²SCAN can give a metal moments that are too large, or that the real one lacks, and can choose the wrong order.", "r²SCAN's large moments on Mn made several metals' volumes over 5% too large in our tests."], "caution": "The crystal's structure or ground state is in some doubt; see the notes after the results.", "values": {"log_moment_slope_with_log_volume": 0.74, "hydrostatic_bulk_modulus_GPa": 116}, "structure": {"cell": {"a": 2.973, "b": 4.792, "c": 9.333}, "sites": [["Mn", "8f", 0, 0.1882, 0.1165], ["N", "4c", 0, 0.5188, 0.25]], "relaxed_in": "r²SCAN", "starting_structure": "a calculated one from the Alexandria database"}, "ground_state": {"method": "r²SCAN", "program": "dft", "energy_above_hull_meV_per_atom": 61, "magnetic_order": "antiferromagnetic"}, "notes_on_the_results": {"notes": ["With 2% less and more volume (steps of 0.02 in ln V), and the shape and atoms relaxed, in the same magnetic order, the pressure changes by +2.41 and −2.23 GPa, which is a bulk modulus of 116 GPa. Each 1% of volume changes a by 0.31%, b by 0.35% and c by 0.33%.", "The integral of the spin density's size, which is 2.57 μB per atom, changes by −1.53% when squeezed and by +1.44% when stretched, so d ln m/d ln V is 0.74.", "The remaining notes are on the crystal's structure and ground state.", "The crystal's relaxation began in space group P6_3/mmc with 6 atoms in the primitive cell, and didn't keep that symmetry.", "Another structure of this formula, one built by analogy in space group P4_2/mnm, lies 56 meV per atom below the crystal.", "Another structure of this formula, one from the Materials Project in space group Pbcn, lies 24 meV per atom below the crystal.", "The ground state's bands, in r²SCAN, touch or overlap only slightly, and that functional can close a real gap."]}, "run_times": {"this_property": ["r²SCAN relaxation in a fixed cell, 6 runs (12 atoms, 672 k-points, spin-polarised): from 42 s (2 steps) to 2.9 min (5 steps) on 4 vCPUs (Intel Xeon), summing to 9.7 min."]}}